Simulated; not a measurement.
{"formula": "InTeBr", "space_group": "P2_1/c", "property": "one free layer's structure and bands, and the energy to peel it off the crystal", "method": {"name": "r²SCAN+rVV10, with HSE06 for the gap that is marked so", "program": "dft", "known_error": "In our tests its exfoliation energies lay within the wide scatter of measurements for three crystals and 35% under the one measurement for a fourth, the gaps of 11 monolayers were on average a fifth narrower than tunnelling spectra give on a substrate (which itself narrows them), and the ionisation energies of three dichalcogenides were within 0.15 eV of the usual values on a substrate, so that with the narrow gaps their affinities came out 0.4 to 0.6 eV too large, while wide-gap BN's ionisation energy was 1.5 eV too small. Those tests were all without HSE06."}, "notes": ["The layer's other figures leave out spin–orbit coupling.", "The shortest contact between the crystal's layers is Br–Br.", "The layer was relaxed with about 14 Å of vacuum between its images, keeping its symmetry, and wasn't tested for distortions or unstable vibrations. Its cell is converged to about 0.3% by its stress, with any steps made between relaxations in fixed cells.", "The space group and the ground state are the bulk crystal's, as are the sizes of the errors in the later notes, though their warnings about the method hold for the layer too.", "The remaining notes are on the crystal's structure and ground state.", "The gap in r²SCAN+rVV10 is typically 20 to 30% too narrow, by our tests.", "With spin–orbit coupling a gap in r²SCAN+rVV10 is usually too narrow, so it needn't be nearer the real one than the gap without."], "caution": "Some of these results are doubtful; see the notes after them.", "structure": {"free_layer": {"layer_group_in_its_standard_setting": "p2_1/b11", "cell": {"a": 7.641, "b": 8.281, "gamma": 90.0}, "columns": ["element", "x", "y", "height_Å"], "atoms": [["In", 0.7004, 0.6289, -0.18], ["In", 0.7996, 0.1289, -0.18], ["In", 0.2004, 0.8711, 0.18], ["In", 0.2996, 0.3711, 0.18], ["Te", 0.1299, 0.1462, -1.442], ["Te", 0.3701, 0.6462, -1.442], ["Te", 0.6299, 0.3538, 1.442], ["Te", 0.8701, 0.8538, 1.442], ["Br", 0.5991, 0.0537, -2.1], ["Br", 0.9009, 0.5537, -2.1], ["Br", 0.0991, 0.4463, 2.1], ["Br", 0.4009, 0.9463, 2.1]], "relaxed_in": "r²SCAN+rVV10"}, "bulk_crystal": {"cell": {"a": 7.361, "b": 7.608, "c": 8.395, "beta": 117.54}, "sites": [["In", "4e", 0.0223, 0.2001, 0.382], ["Te", "4e", 0.2208, 0.6294, 0.9419], ["Br", "4e", 0.3168, 0.0994, 0.0828]], "relaxed_in": "r²SCAN+rVV10", "starting_structure": "a measured one from the Crystallography Open Database"}}, "values": {"exfoliation_energy_meV_per_Å2": 13.4, "exfoliation_energy_meV_per_atom": 71, "layer_band_gap_eV": 2.56, "layer_gap_is_direct": true, "layer_valence_top_at": "Γ", "layer_conduction_bottom_at": "Γ", "layer_band_gap_hse06_eV": 3.02, "layer_band_gap_with_spin_orbit_eV": 2.39, "layer_ionisation_energy_eV": 6.67, "layer_electron_affinity_eV": 4.1, "layer_magnetic_order": "none", "layer_thickness_between_outermost_nuclei_Å": 4.2, "layer_strain_when_freed_percent": {"least": -1.4, "greatest": 0.4}, "layer_spacing_in_the_crystal_Å": 6.53, "shortest_contact_between_layers_Å": 3.87}, "ground_state": {"method": "r²SCAN+rVV10", "program": "dft", "energy_above_hull_meV_per_atom": 0, "magnetic_order": "none"}, "notes_on_the_results": {"notes": ["Where the edges lie is less sure than the gap, since other valleys may come close.", "In HSE06, by the DFT code, at the same positions and without spin–orbit coupling, the layer's gap is 3.02 eV, direct or nearly so. The crystal's gap in HSE06 is 2.52 eV.", "In the DFT code's r²SCAN+rVV10, the layer's gap is 2.39 eV with spin–orbit coupling and 2.56 eV without."]}, "run_times": {"this_property": ["r²SCAN+rVV10 single point, 12 runs (12 atoms): from 13 s to 24 s (both of those: 45 k-points) on 4 vCPUs (AMD EPYC), summing to 3.8 min.", "r²SCAN+rVV10 single point (12 atoms, 45 k-points): 7 s on 16 vCPUs (AMD EPYC).", "r²SCAN+rVV10 relaxation in a fixed cell, 4 runs (12 atoms, 9 k-points, cell with vacuum): from 9 s to 15 s (both of those: 5 steps) on 16 vCPUs (AMD EPYC), summing to 50 s.", "r²SCAN+rVV10 single point with band energies, 4 runs (12 atoms, cell with vacuum): from 10 s (8 k-points, bands at 12 k-points) to 16 s (9 k-points, bands at 30 k-points) on 16 vCPUs (AMD EPYC), summing to 52 s.", "HSE06 single point (12 atoms, 4 k-points, cell with vacuum): 14 s on 32 vCPUs (AMD EPYC).", "HSE06 single point with band energies (12 atoms, 3×3×3 k-mesh, bands at 2 k-points): 28 s on 16 vCPUs (AMD EPYC).", "r²SCAN+rVV10+SOC single point with band energies, 2 runs (12 atoms, 9 k-points, cell with vacuum): 35 s (with a search for the band edges over many further k-points) and 53 s (bands at 12 k-points) on 16 vCPUs (AMD EPYC).", "Together these used 83 vCPU-minutes."]}}